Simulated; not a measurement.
{"material": "I4₁/amd Sn(100) on P-3m1 Sb₂Te(0001)", "family": "joints between two conductors", "design": {"substrate": "Sb2Te", "film": "Sn", "fit": 1}, "method": "One abrupt interface between two stoichiometric slabs in vacuum, at 0 K, with the film strained to the substrate. Indices are on the axes of each space group's standard setting. Each crystal was relaxed beforehand in r²SCAN+rVV10 in VASP. The learned potential PET-MAD ranked its faces and endings, and with D3 chose the arrangement, and but for magnetic metals and some other magnets set the film's thinning and inner displacements and each slab's far face, which DFT holds as they are. r²SCAN+rVV10 in our DFT code (PAW, 480 eV, dipole correction) relaxed up to 6 Å on each side of the interface, and the same atoms of each slab alone, for up to three pairs of endings. The values are those of the pair with the highest work of separation less the cost of its two cuts, which is the potential's less what the bare slabs gain in DFT.", "check_against_measurements": {"summary": "The works were compared with published values for 30 pairs. The 6 pairs of solid elements, whose values rest on estimated surface energies, were 0.27 J/m² off (root mean square), but the 24 of a metal on a carbide, nitride or boride, mostly measured as liquid drops and then raised by 28% (the median by which the solid metals' calculated surface energies exceed their liquids' measured surface tensions), were 1.3 J/m² too high on average, and their differences hardly beat predicting none (1.15 against 1.26 J/m²). The work functions of 41 faces, nearly all of elements, were 0.31 eV off, and 0.11 eV too low on average. Works between other compounds, and the distance, are unchecked. About a fifth of the library was added after this comparison: most of its magnets, ordered alloys and semimetals, every crystal of over 24 atoms, and those with Pr, Nd or a noble gas.", "properties": {"work of separation": {"bar": "missed, with an error in a change of 1.18 J/m², against a bar of 0.45 and 1.44 for predicting no change", "least_change_taken_as_resolved": "1.45 J/m²"}, "contact potential": {"bar": "missed, with an error in a change of 0.41 eV, against a bar of 0.30 and 0.82 for predicting no change", "least_change_taken_as_resolved": "0.45 eV"}}}, "warnings": ["Nothing tests how far the two crystals would react in time, or whether this interface could be grown. Other faces, endings or oxygen contents can give very different values."], "caution": "Some of these results are doubtful; see the notes after them.", "substrate": {"formula": "Sb2Te", "space_group": "P-3m1", "lattice_lengths_A": [4.316, 4.316, 17.768], "face": "(0001)", "cells_in_the_ending": 1, "outer_planes_before_relaxing": "Sb, Sb at 1.5 Å", "on_the_relaxed_bare_face": "each element's outermost atom lies at a depth of 0.0 Å for Sb and 7.9 Å for Te", "bare_work_function_eV": 4.35}, "film": {"formula": "Sn", "space_group": "I4_1/amd", "lattice_lengths_A": [5.836, 5.836, 3.185], "face": "(100)", "cells_in_the_ending": 1, "outer_planes_before_relaxing": "Sn₂, Sn₂ at 2.9 Å", "note": "The lattice lengths are the unstrained crystal's, and the bare levels the strained film's.", "bare_work_function_eV": 4.22}, "fit": "6 cells of Sn(100) on 7 of Sb₂Te(0001), with [013] along [5-4-10], in 112.9 Å² and 111 atoms; the film is strained by +3.5% and −2.2% in the plane and +0.4% along its normal", "values": {"work_of_separation_J_per_m2": 0.5, "shortest_distance_across_A": 3.12, "contact_potential_eV": -0.13}, "standard_errors": {"contact_potential_eV": 0.06}, "definitions": {"work_of_separation_J_per_m2": "The energy to part the interface into two relaxed slabs, with the film still strained.", "shortest_distance_across_A": "The shortest distance between an atom of the substrate and one of the film.", "contact_potential_eV": "The film's work function less the substrate's, on the bare faces that join.", "standard_errors": "Rough allowances for tied endings, a field in a slab, charge in r²SCAN's bands or a semimetal's gap on the k-mesh. They aren't statistical, and leave out the method's own error."}, "search": ["the learned potential PET-MAD, with D3's dispersion, relaxed 32 placings of 2 pairs of endings, and has a work of separation of 0.58 J/m² for this one", "Sb₂Te ends, before relaxing and in one cell of its face, in Sb, Sb at 1.5 Å", "Sn ends, before relaxing and in one cell of its face, in Sn₂, Sn₂ at 2.9 Å"], "other_endings": ["in the same DFT with Sb₂Te ending in Te, Sb at 1.7 Å, which ranks 0.08 J/m² behind: contact potential −0.18 eV and work of separation 0.42 J/m², with a bare work function of 4.40 eV for Sb₂Te and Sn–Te nearest across (its joined cell's furthest atom, of Sn, moved 0.56 Å; less sure, for a slab that may have changed form)"], "bonding": "shortest distance across 3.12 Å (Sn–Sb, the film's atom first); contacts within 1.17 times their covalent radii and 0.7 Å of both atoms' shortest: Sn–Sb 3.5 per nm² at 3.12–3.25 Å", "structure": {"cell_A": [[-2.158, 11.213, 0.0], [-8.631, -7.475, 0.0], [0.0, 0.0, 40.32]], "symbols": "Te Sb Te Sb Te Sb Sb Sb Sb Te Sb Te Sb Te Sb Sb Sb Sb Te Sb Te Sb Te Sb Sb Sb Sb Te Sb Te Sb Te Sb Sb Sb Sb Te Sb Te Sb Te Sb Sb Sb Sb Te Sb Te Sb Te Sb Sb Sb Sb Te Sb Te Sb Te Sb Sb Sb Sb Sn Sn Sn Sn Sn Sn Sn Sn Sn Sn Sn Sn Sn Sn Sn Sn Sn Sn Sn Sn Sn Sn Sn Sn Sn Sn Sn Sn Sn Sn Sn Sn Sn Sn Sn Sn Sn Sn Sn Sn Sn Sn Sn Sn Sn Sn Sn Sn", "substrate_atoms": 63, "positions_from_the_learned_potential_A": [[-6.47, -1.24, 6.75], [-4.31, -2.49, 8.43], [-6.47, -3.74, 10.4], [-6.47, -1.25, 12.31], [-4.32, -2.49, 14.01], [-6.47, -3.74, 16.56], [-6.48, -1.26, 18.08], [-4.3, -2.55, 20.34], [-6.49, -3.72, 21.93], [-8.63, 2.49, 6.75], [-6.47, 1.25, 8.43], [-8.63, 0.0, 10.4], [-8.63, 2.49, 12.31], [-6.47, 1.25, 14.01], [-8.63, 0.0, 16.56], [-8.64, 2.5, 18.08], [-6.51, 1.24, 20.28], [-8.62, 0.01, 21.94], [-4.32, 2.49, 6.75], [-2.15, 1.25, 8.43], [-4.32, 0.0, 10.4], [-4.32, 2.49, 12.31], [-2.16, 1.25, 14.01], [-4.32, 0.0, 16.56], [-4.32, 2.51, 18.08], [-2.15, 1.25, 20.25], [-4.31, 0.02, 21.73], [-6.47, 6.23, 6.75], [-4.31, 4.99, 8.43], [-6.47, 3.74, 10.4], [-6.47, 6.23, 12.31], [-4.32, 4.98, 14.01], [-6.47, 3.74, 16.56], [-6.48, 6.24, 18.08], [-4.3, 4.99, 20.29], [-6.46, 3.71, 21.76], [-8.63, -4.98, 6.75], [-8.63, 4.99, 8.43], [-8.63, -7.47, 10.4], [-8.63, -4.98, 12.31], [-8.63, 4.98, 14.01], [0.0, 0.0, 16.56], [-8.62, -4.98, 18.08], [-8.66, 5.01, 20.33], [-0.02, -0.01, 21.82], [-2.16, 6.23, 6.75], [-8.63, -2.49, 8.43], [-2.16, 3.74, 10.4], [-2.16, 6.23, 12.31], [-8.63, -2.49, 14.01], [-2.16, 3.74, 16.56], [-2.15, 6.24, 18.09], [-8.58, -2.44, 20.32], [-2.16, 3.74, 21.76], [-2.16, -1.24, 6.75], [-2.15, 8.73, 8.43], [-4.32, 7.48, 10.4], [-2.16, -1.25, 12.31], [-2.16, 8.72, 14.01], [-4.32, 7.48, 16.56], [-2.15, -1.26, 18.09], [-2.17, 8.68, 20.33], [-4.31, 7.47, 21.95], [-8.19, -3.55, 33.56], [-2.97, 3.52, 33.57], [-2.73, 3.23, 30.61], [-8.45, -3.24, 30.61], [-8.11, -3.63, 27.69], [-3.05, 3.62, 27.71], [-2.78, 3.25, 24.7], [-8.45, -3.3, 24.76], [-3.87, 0.19, 33.56], [-7.29, -0.22, 33.57], [-7.05, -0.51, 30.61], [-4.14, 0.49, 30.61], [-3.81, 0.11, 27.71], [-7.39, -0.13, 27.66], [-7.01, -0.56, 24.71], [-4.13, 0.51, 24.69], [-8.19, 5.18, 33.56], [-0.81, 1.03, 33.57], [-0.58, 0.74, 30.61], [-8.45, 5.48, 30.61], [-8.12, 5.07, 27.71], [-0.91, 1.12, 27.72], [-0.53, 0.82, 24.73], [-8.37, 5.44, 24.8], [-3.87, 8.91, 33.56], [-5.13, -2.71, 33.57], [-4.89, -3.0, 30.61], [-4.14, 9.22, 30.61], [-3.8, 8.84, 27.65], [-5.22, -2.61, 27.7], [-4.91, -3.0, 24.77], [-4.18, 9.28, 24.67], [-6.03, 2.68, 33.56], [-9.45, 2.27, 33.57], [-9.21, 1.99, 30.61], [-6.29, 2.99, 30.61], [-5.96, 2.6, 27.71], [-9.53, 2.35, 27.66], [-9.3, 2.02, 24.69], [-6.36, 2.95, 24.7], [-1.72, 6.42, 33.56], [-5.13, 6.01, 33.57], [-4.89, 5.72, 30.61], [-1.98, 6.72, 30.61], [-1.67, 6.36, 27.64], [-5.23, 6.12, 27.68], [-4.88, 5.71, 24.74], [-1.93, 6.67, 24.65]], "relaxed_positions_A": [[-6.47, -1.24, 6.75], [-4.31, -2.49, 8.43], [-6.47, -3.74, 10.4], [-6.47, -1.25, 12.31], [-4.32, -2.49, 14.01], [-6.47, -3.74, 16.56], [-6.48, -1.25, 18.08], [-4.31, -2.53, 20.39], [-6.51, -3.73, 21.94], [-8.63, 2.49, 6.75], [-6.47, 1.25, 8.43], [-8.63, 0.0, 10.4], [-8.63, 2.49, 12.31], [-6.47, 1.25, 14.01], [-8.63, 0.0, 16.56], [-8.64, 2.5, 18.09], [-6.53, 1.26, 20.35], [-8.66, 0.02, 21.98], [-4.32, 2.49, 6.75], [-2.15, 1.25, 8.43], [-4.32, 0.0, 10.4], [-4.32, 2.49, 12.31], [-2.16, 1.25, 14.01], [-4.32, 0.0, 16.56], [-4.32, 2.5, 18.09], [-2.14, 1.24, 20.31], [-4.31, 0.02, 21.8], [-6.47, 6.23, 6.75], [-4.31, 4.99, 8.43], [-6.47, 3.74, 10.4], [-6.47, 6.23, 12.31], [-4.32, 4.98, 14.01], [-6.47, 3.74, 16.56], [-6.48, 6.23, 18.07], [-4.31, 4.97, 20.34], [-6.48, 3.74, 21.86], [-8.63, -4.98, 6.75], [-8.63, 4.99, 8.43], [-8.63, -7.47, 10.4], [-8.63, -4.98, 12.31], [-8.63, 4.98, 14.01], [0.0, 0.0, 16.56], [-8.63, -4.98, 18.08], [-8.67, 5.0, 20.35], [-0.01, -0.02, 21.88], [-2.16, 6.23, 6.75], [-8.63, -2.49, 8.43], [-2.16, 3.74, 10.4], [-2.16, 6.23, 12.31], [-8.63, -2.49, 14.01], [-2.16, 3.74, 16.56], [-2.16, 6.23, 18.08], [-8.6, -2.44, 20.37], [-2.16, 3.73, 21.84], [-2.16, -1.24, 6.75], [-2.15, 8.73, 8.43], [-4.32, 7.48, 10.4], [-2.16, -1.25, 12.31], [-2.16, 8.72, 14.01], [-4.32, 7.48, 16.56], [-2.16, -1.25, 18.09], [-2.19, 8.7, 20.35], [-4.31, 7.46, 21.96], [-8.18, -3.54, 33.73], [-2.97, 3.53, 33.74], [-2.73, 3.24, 30.79], [-8.45, -3.24, 30.78], [-8.2, -3.54, 27.8], [-3.01, 3.56, 27.87], [-2.98, 3.45, 24.9], [-8.28, -3.45, 24.84], [-3.87, 0.2, 33.73], [-7.28, -0.21, 33.74], [-7.04, -0.5, 30.79], [-4.13, 0.5, 30.78], [-3.86, 0.2, 27.87], [-7.28, -0.2, 27.8], [-7.14, -0.31, 24.82], [-3.9, 0.23, 24.89], [-8.18, 5.18, 33.73], [-0.81, 1.03, 33.74], [-0.57, 0.75, 30.79], [-8.45, 5.48, 30.78], [-8.18, 5.19, 27.84], [-0.83, 1.03, 27.84], [-0.77, 1.06, 24.88], [-8.26, 5.23, 24.92], [-3.87, 8.92, 33.73], [-5.12, -2.7, 33.74], [-4.89, -2.99, 30.79], [-4.13, 9.22, 30.78], [-3.87, 8.89, 27.79], [-5.15, -2.71, 27.83], [-5.02, -2.75, 24.92], [-3.83, 9.06, 24.83], [-6.02, 2.69, 33.73], [-9.44, 2.28, 33.74], [-9.2, 1.99, 30.79], [-6.29, 2.99, 30.78], [-6.03, 2.68, 27.85], [-9.44, 2.27, 27.77], [-9.37, 2.3, 24.79], [-6.07, 2.73, 24.89], [-1.71, 6.43, 33.73], [-5.12, 6.02, 33.74], [-4.89, 5.73, 30.79], [-1.97, 6.73, 30.78], [-1.69, 6.46, 27.75], [-5.15, 6.05, 27.82], [-5.17, 5.92, 24.87], [-1.86, 6.4, 24.79]], "largest_force_eV_per_A": 0.078}, "notes_on_the_results": {"warnings": ["Sb₂Te has few states at its Fermi level, which its faces, strain or doping can therefore move, and it's calculated without spin–orbit coupling. On this k-mesh its slab shows a gap of 0.13 eV, within which that level is unsure, and the standard errors allow half of it.", "In the joined cell, through much of the slab of Sn, some distances between neighbours have changed by about 0.3 Å beyond any strain, so it may no longer have the structure that is named."]}, "run_times": ["structure search with the learned potential PET-MAD and D3 (111 atoms): 103 s on 16 vCPUs (Intel Xeon).", "r²SCAN+rVV10 relaxation of a slab in our DFT code, 5 runs (48 to 111 atoms): 36 to 378 s each on 16 vCPUs (AMD EPYC).", "r²SCAN+rVV10 single point of a slab in our DFT code, 2 runs (111 atoms): 279 to 324 s each on 60 vCPUs (AMD EPYC).", "r²SCAN+rVV10 single point of a slab in our DFT code, 3 runs (48 to 63 atoms): 76 to 264 s each on 16 vCPUs (AMD EPYC)."]}